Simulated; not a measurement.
{"property": "migration barrier of a dopant or an impurity", "host": "BN", "host_structure": "zinc-blende", "guest": "Si", "defect": "interstitial Si", "charge": 2, "unpaired_electrons": 0, "choice_of_charge": "A rough first look in r²SCAN tried the charges +4, +2 and 0. This one was taken as the lowest of those over part of the gap. It needn't be the stable one at a given Fermi level.", "definition": "The highest point of the lowest path that was found on which the guest can travel without end in at least one direction, counted from the defect's lowest form (a form is a relaxed local minimum), at a fixed charge and spin. As for diffusion in equilibrium, the path needn't pass through that form, though a guest that starts there has to get out of it first. The guest may take a host atom's site while that atom stays beside it (within 3.3 Å for the lowest form, unless the path has a lower one, and about 4.7 Å on the way, or 0.3 Å more in the larger cell). It leaves out the energy to form the defect, and any trapping at others.", "method": "Plane-wave PAW DFT in our DFT code, on the host's r²SCAN lattice, with the supercell fixed and all atoms free. Forms were relaxed from many starts and joined by climbing-image elastic bands, in r²SCAN at 420 eV, in 128 sites with one mean-value k-point. The search then went on from its low forms and hops in 432 sites with the Γ point. In all it took 171 relaxations and 138 bands in r²SCAN. r²SCAN's barrier is from single points on the deciding structures, at 520 eV with one mean-value k-point. HSE06's adds to each of those the change from r²SCAN to HSE06 in the 128-site cell, where both relaxed the forms and the bands. HSE06 had no search of its own. The barrier has no spin polarisation. Single points at 420 eV, with the searches' k-points, then tested the lowest form and the highest saddle against r²SCAN's triplet and, if that lay under 2.5 eV above, against a start with opposite spins. Warnings about magnetism can come from those. A charged cell has a uniform background, and no correction, which would nearly cancel in a barrier. There is no zero-point, thermal, spin–orbit or added dispersion term.", "known_errors": "Against measured barriers of interstitials, r²SCAN missed 13 in covalent semiconductors, mostly silicon, by 0.11 eV on average (at worst 0.75 too low); 5 of H, Li and He in TiO₂, SnO₂ and In₂O₃ by 0.42 eV on average (at worst 1.15 too low); and 10 loosely measured ones, most in nitrides, by 0.43 eV on average (at worst 1.15 too low). HSE06 did about as well. None was of a halogen or in HfO₂, ZrO₂ or Al₂O₃, and a measured barrier can include trapping or be along a harder direction. The search can miss a lower form or path. A second one, with other random starts and twice the effort, moved 3 of 97 barriers by over 0.1 eV. VASP, on the same structures, came within 0.02 eV of 18 r²SCAN barriers of closed-shell defects in hosts with a gap, on average, and 0.11 at worst.", "migration_barrier_eV": {"r2SCAN": 4.56, "HSE06": 4.44}, "r2SCAN_barrier_is_for_travel": "in all three dimensions", "directions": {"about": "These are r²SCAN's as relaxed, and those by extent count from form A. Directions and planes are in the conventional cell, and stand for their equivalents, which together may span more dimensions than one path does. All but the lowest had a lighter search, and so are upper bounds.", "r2SCAN_barriers_by_extent_of_travel_eV": {"in all three dimensions": 4.56}, "if_it_never_rests_on_a_host_site": {"r2SCAN_barrier_eV": 1.52, "from_a_form_whose_r2SCAN_energy_is_eV": 3.15, "which_is": "Si between the sites. Nearest to the guest are 4 N at 1.67 to 1.84 Å and 1 B at 1.75 Å."}}, "path": {"about": "Structures and energies here are r²SCAN's as relaxed, before the final single points, and energies count from form A. A letter stands for all of a form's copies by symmetry, and a hop may be taken either way. Up to five of the lowest forms are listed, with those on the path. Other atoms than those named may lie well off their sites.", "forms": {"A": {"r2SCAN_energy_eV": 0.0, "is": "Si on a site of B, with a displaced B atom 2.7 Å from it. Nearest to the guest are 4 N at 1.68 to 1.73 Å."}, "B": {"r2SCAN_energy_eV": 0.13, "is": "Si on a site of B, with a displaced B atom 2.0 Å from it. Nearest to the guest are 4 N at 1.72 to 1.80 Å and 1 B at 2.01 Å."}, "C": {"r2SCAN_energy_eV": 0.64, "is": "Si on a site of B, with a displaced B atom 3.2 Å from it. Nearest to the guest are 4 N at 1.65 to 1.68 Å."}, "D": {"r2SCAN_energy_eV": 0.9, "is": "Si on a site of B, with a displaced B atom 3.4 Å from it. Nearest to the guest are 4 N at 1.68 to 1.69 Å."}, "E": {"r2SCAN_energy_eV": 1.42, "is": "Si on a site of B, with a displaced B atom 1.9 Å from it. Nearest to the guest are 4 N at 1.69 to 1.78 Å and 1 B at 1.94 Å."}, "F": {"r2SCAN_energy_eV": 1.9, "is": "Si on a site of B, with a displaced B atom 2.2 Å from it. Nearest to the guest are 4 N at 1.66 to 1.71 Å."}, "G": {"r2SCAN_energy_eV": 3.15, "is": "Si between the sites. Nearest to the guest are 4 N at 1.67 to 1.84 Å and 1 B at 1.75 Å."}}, "hops": [{"hop": 1, "between": ["A", "D"], "largest_moves": "B by 1.2 Å", "r2SCAN_energies_along_it_eV": [0.0, 0.4, 1.21, 0.97, 0.9]}, {"hop": 2, "between": ["G", "D"], "largest_moves": "B by 3.0 Å and Si by 1.3 Å", "r2SCAN_energies_along_it_eV": [3.15, 4.56, 2.6, 1.18, 1.04, 0.86, 1.07, 0.73, 1.04, 1.04, 0.9], "is_the_highest": true}, {"hop": 3, "between": ["G", "G"], "largest_moves": "Si by 0.7 Å and N by 0.7 Å", "r2SCAN_energies_along_it_eV": [3.15, 3.65, 4.22, 3.64, 3.15]}], "a_sequence_of_hops_that_repeats": [1, 2, 3, 2, 1], "at_the_highest_saddle": "Nearest to the guest are 2 N at 1.60 to 1.64 Å, 1 B at 1.71 Å and 1 B at 2.10 Å."}, "r2SCAN_as_relaxed_by_sites_in_the_supercell_eV": {"128": 4.7, "432": 4.56, "128, for the larger cell's form and saddle": 4.55}, "structures": {"about": "The cells are the host's r²SCAN ones. The atoms are those within 4.5 Å of the guest, in Å from it, as r²SCAN relaxed them. The saddle needn't lie beside the lowest form.", "space_group": "F-43m (216)", "conventional_cell_ang": [[3.61, 0.0, 0.0], [0.0, 3.61, 0.0], [0.0, 0.0, 3.61]], "supercell_ang": [[0.0, 10.829, 10.829], [10.829, 0.0, 10.829], [10.829, 10.829, 0.0]], "lowest_form": ["Si 0.00 0.00 0.00", "N 0.97 -0.97 0.96", "N -0.97 -0.96 -1.00", "N 0.96 0.97 -1.00", "N -0.90 0.89 1.18", "B -1.83 -1.85 -0.02", "B 1.85 1.83 -0.02", "B 1.86 -0.01 1.84", "B 0.01 -1.86 1.84", "B 1.85 -1.85 -0.02", "B 0.02 -1.85 -1.87", "B 1.85 -0.02 -1.87", "B 0.07 1.84 1.93", "B -1.84 -0.07 1.93", "B -1.82 1.83 -0.74", "B -1.83 -0.07 -1.98", "B 0.07 1.83 -1.98", "B -1.84 1.85 0.69", "N 0.90 2.69 0.89", "N -2.69 -0.90 0.89", "N -0.89 -2.72 0.89", "N 2.72 0.89 0.89", "N 0.91 -2.72 -0.92", "N 2.72 -0.91 -0.92", "N 0.92 -0.92 -2.74", "N 0.95 0.89 2.75", "N -0.89 -0.95 2.75", "N -0.88 0.88 -2.80", "N -2.75 0.82 -1.15", "N -0.82 2.75 -1.15", "B -3.61 -0.02 -0.03", "B 0.02 3.61 -0.04", "B 0.01 -3.63 -0.02", "B 3.63 -0.01 -0.02", "B 0.02 -0.02 3.64", "B 0.03 -0.03 -3.68", "N -2.71 -2.73 -0.92", "N 2.73 2.71 -0.92", "N 0.92 -2.73 2.71", "N 2.73 -0.92 2.71", "N 2.73 -2.73 0.89", "N -0.89 -2.73 -2.74", "N 2.73 0.89 -2.74", "N -0.88 2.73 2.77", "N -2.73 0.88 2.77", "N -2.71 -0.95 -2.80", "N 0.96 2.71 -2.80", "N -2.79 2.78 1.12", "B 1.82 3.61 1.80", "B -3.61 -1.82 1.80", "B -1.80 -3.63 1.79", "B 3.63 1.80 1.79", "B 1.82 -1.82 3.61", "B 1.82 -3.63 1.79", "B 3.63 -1.82 1.79", "B -1.79 -3.63 -1.83", "B 3.63 1.79 -1.83", "B -3.61 -1.83 -1.84", "B 1.83 3.61 -1.84", "B -1.80 1.80 3.65", "B 1.84 1.80 3.63", "B -1.80 -1.84 3.63", "B 1.83 -3.63 -1.83", "B 3.63 -1.83 -1.83", "B 1.83 -1.83 -3.64", "B -1.80 1.80 -3.69", "B -1.79 -1.84 -3.67", "B 1.84 1.79 -3.67"], "highest_saddle": ["Si 0.00 0.00 0.00", "N -0.51 0.88 1.23", "N -0.31 -1.30 -0.96", "B 1.68 -0.11 0.28", "B -1.23 1.69 0.15", "N 1.85 0.63 -0.98", "B -1.15 -0.31 -1.85", "N -1.98 0.62 -0.80", "B -1.20 -0.25 2.00", "B -1.14 -2.16 0.07", "B 0.75 1.53 -1.78", "N 1.84 -1.33 1.00", "N -2.00 -1.18 0.99", "N -0.18 2.41 -0.80", "B 0.69 1.59 1.95", "N -0.18 0.61 -2.64", "B 0.76 -2.13 -1.77", "B 0.74 -2.10 1.87", "B -2.92 -0.29 0.09", "N -0.18 -1.16 2.77", "B 2.60 1.61 0.07", "N 1.62 2.43 0.97", "N -0.17 -2.98 0.96", "B 2.65 -0.31 -1.84", "N 1.62 0.62 2.78", "B 2.60 -0.30 1.97", "N 1.65 -1.19 -2.65", "N -2.08 2.53 1.00", "B 0.73 3.35 0.09", "B 2.64 -2.18 0.05", "N 1.65 -3.00 -0.84", "N -2.03 -1.19 -2.68", "N -2.07 0.64 2.86", "N 3.44 0.61 0.97", "B 0.74 -0.30 -3.56", "N -2.01 -3.01 -0.83", "B -2.91 1.55 -1.75", "N -0.19 2.48 2.83", "B 0.72 -0.28 3.70", "N 3.50 -1.22 -0.86", "B -2.94 1.55 1.92", "B -1.09 3.34 -1.74", "N 1.63 2.42 -2.64", "B 0.74 -3.90 0.06", "N -3.80 0.63 0.98", "B -2.91 -2.10 -1.74", "N -0.17 -3.00 -2.65", "B -1.09 1.53 -3.56", "B -1.10 3.38 1.91", "N -3.79 -1.18 -0.83", "B -2.91 -2.10 1.90", "N -1.98 2.43 -2.63", "B -1.10 1.55 3.73", "B -1.08 -2.10 -3.56", "N 3.47 2.45 -0.84", "N -0.18 4.24 0.98", "B -1.09 -2.09 3.69", "B 4.38 -0.30 0.05", "N 1.63 -2.99 2.78", "B -1.08 -3.91 -1.74", "N 3.50 0.61 -2.69", "B -1.08 -3.90 1.88", "B -2.94 3.38 0.08"]}, "warnings_in_any_run_including_those_set_aside": {"cutoff_below_recommended": "The cutoff of 420 eV is below the recommended 500 eV.", "neb_end_point": "The last end point is at least 0.839 eV higher than another geometry on the same side of the energy maximum, so the barrier from this end point is underestimated.", "barrier_in_doubt": "The barrier may be inaccurate.", "lost_moment": "An atom or the cell lost its initial magnetic moment."}, "run_times": ["a first look at one charge, with several r²SCAN relaxations side by side, in our DFT code (129 atoms): 177 s on 16 vCPUs (AMD EPYC).", "a stretch of the search, which is many r²SCAN relaxations and elastic bands, in our DFT code, 6 runs (129 to 433 atoms): 763 to 7,443 s each on 16 vCPUs (AMD EPYC).", "r²SCAN single point, in our DFT code, 2 runs (129 atoms): 17 to 19 s each on 16 vCPUs (AMD EPYC).", "r²SCAN single point, at the higher cutoff and on the finer mesh, in our DFT code, 4 runs (433 atoms): 54 to 78 s each on 16 vCPUs (AMD EPYC).", "relaxations in r²SCAN and then in HSE06, in our DFT code, 2 runs (129 atoms): 65 to 79 s each on 16 vCPUs (AMD EPYC).", "elastic bands in r²SCAN and then in HSE06, with their ends' relaxations, in our DFT code, 2 runs (129 atoms): 366 to 696 s each on 16 vCPUs (AMD EPYC).", "HSE06 single point, in our DFT code (129 atoms): 34 s on 16 vCPUs (AMD EPYC).", "r²SCAN single points that test a closed shell against spin-polarised states, in our DFT code (433 atoms): 295 s on 16 vCPUs (AMD EPYC).", "r²SCAN and HSE06 single points that test a closed shell against spin-polarised states, in our DFT code, 2 runs (129 atoms): 206 to 211 s each on 16 vCPUs (AMD EPYC)."]}